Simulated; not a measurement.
{"formula": "Ag2Au9Ga4", "space_group": "P-3m1", "property": "electric field gradients and quadrupole couplings", "method": {"name": "r²SCAN", "program": "dft", "known_error": "In our tests on 74 crystals, 83 quadrupole couplings of various elements lay typically 10% from the measured ones, and within 25% four times in five, though small ones can be far off."}, "notes": ["Spin–orbit coupling is left out, which can move the gradients at and beside Au. In our tests it moved some heavy elements' by next to nothing, and Bi's in Bi₂Se₃ by over half."], "caution": "Some of these results are doubtful; see the notes after them.", "values": {"sites": null}, "structure": {"cell": {"a": 4.355, "c": 16.473}, "sites": [["Ag", "2d", "1/3", "2/3", 0.2674], ["Au", "1a", 0, 0, 0], ["Au", "2c", 0, 0, 0.1809], ["Au", "2c", 0, 0, 0.3522], ["Au", "2d", "1/3", "2/3", 0.0792], ["Au", "2d", "1/3", "2/3", 0.452], ["Ga", "2d", "1/3", "2/3", 0.611], ["Ga", "2d", "1/3", "2/3", 0.8675]], "relaxed_in": "r²SCAN", "starting_structure": "a calculated one from the Alexandria database"}, "ground_state": {"method": "r²SCAN", "program": "dft", "energy_above_hull_meV_per_atom": 81, "magnetic_order": "none"}, "notes_on_the_results": {"notes": ["The gradients are for atoms at rest. Vzz is the tensor's principal value of largest size, in 10²¹ V/m², and η its asymmetry. C_Q is the size of eQVzz/h, for ¹⁹⁷Au, which has spin 3/2 and Q = +547 mb (Stone, IAEA, INDC(NDS)-0833, 2021). A site's number counts its element's sites in the structure's order. None is given as a value, since a gradient at Au didn't settle.", "The gradient at Au1 didn't settle, since its Vzz of about −0.16 changes by 0.10 on a coarser mesh of k-points.", "At Au2, Vzz = −7.97 along c (towards a neighbouring Au) and η = 0, so ¹⁹⁷Au has C_Q = 105 MHz and its NQR line at 52.7 MHz.", "The gradient at Au3 didn't settle, since its Vzz of about +0.42 changes by 0.24 on a coarser mesh of k-points.", "At Au4, Vzz = +4.36 along c and η = 0, so ¹⁹⁷Au has C_Q = 57.6 MHz and its NQR line at 28.8 MHz.", "The gradient at Au5 didn't settle, since its Vzz of about −0.90 changes by 0.43 on a coarser mesh of k-points.", "By Löwdin's projections, Au2's d orbitals hold 9.69 electrons, and dxy + dx²−y² − (dxz + dyz)/2 − dz² is −0.06, with z along the axis of Vzz; Au4's d orbitals hold 9.67 electrons, and dxy + dx²−y² − (dxz + dyz)/2 − dz² is −0.07, with z along the axis of Vzz. These counts move charge from anions to cations, so they compare only between sites with like neighbours, and to about 0.03 electron. A positive imbalance makes Vzz more positive, but uneven p orbitals, which aren't counted, often outweigh it.", "Vzz at other sites: Ag +0.84, Ga1 +4.18, Ga2 +10.0.", "At another element's site that isn't called unsure, a coarser mesh of k-points may change the gradient by up to a quarter, or by 0.04 × 10²¹ V/m² where it is small."]}, "run_times": {"this_property": ["r²SCAN single point with electric field gradients, 2 runs (15 atoms, 800 eV cutoff): 44 s (441 k-points) and 2.0 min (900 k-points) on 16 vCPUs (Intel Xeon).", "r²SCAN single point (15 atoms, 363 k-points): 15 s on 16 vCPUs (Intel Xeon).", "Together these used 47 vCPU-minutes."]}}